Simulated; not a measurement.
{"material": "amorphous SiO₂/largely crystalline HfO₂ with an oxide layer of 75% Ge and 25% Zr", "family": "dipole layers between amorphous silica and largely crystalline hafnia", "design": {"dopant": "Zr", "codopant": "Ge", "share": 75}, "added_cations_1e14_per_cm2": {"Ge": 5.44, "Zr": 1.81}, "method": "Learned potentials made this structure. NEP89 quenched the two films, and PET-MAD relaxed them, and then, with every mass set to 25 u, melted the middle of the stack at 5000 K, held it at 3200 K for 4.5 ps, cooled it to 1400 K in 9 ps and then to 100 K, and relaxed it. r²SCAN at 500 eV (PAW, Γ point, dipole correction) then relaxed it for up to 12 steps, towards 0.12 eV/Å. Atoms tagged 0 stayed where the potentials put them, and those tagged 2 moved as one body. The undoped stacks' and crystalline oxides' values were calculated beforehand in the DFT code, with the same PAW files. A threshold shift is the vacuum step of a blank, which is the same stack with a layer of HfO₂, less this stack's.", "check_against_measurements": "This method missed its check: for six elements, differences between mean shifts were 0.32 V off, where 0.25 was allowed and predicting no change gives 0.44. That supports a large change's direction, and not its size. The other quantities are unchecked. No measured shift was compared for Ge. No measured shift was compared for Zr.", "limits": "There is no silicon channel, gate metal or fixed charge, and the layer was put at the interface by hand. The potentials have no explicit long-range electrostatics. PET-MAD's energies favour large dipoles more than r²SCAN's do, so it probably exaggerates differences between layers. The slab's free faces can set its gap. The melt's height is fixed by an assumed volume for each oxide, which the added thickness mostly repeats.", "note": "This is one small glass. Its step scatters from glass to glass by 0.6 to 1.2 V, depending on the layer, so only the mean of many is a prediction. A state's shares are as the DFT code divides it among the atoms, and another division would give other shares.", "zero_of_the_shifts": "The blank only adds HfO₂ to HfO₂, which should shift nothing, yet its vacuum step lies 0.26 ± 0.05 V from that of the stack with no layer, for an unknown cause. So the zero of these shifts is unsure by about that much, and those from the blank were mostly more negative than the measured ones. This layer's mean shift is negative from the blank and positive from the stack with no layer, so the calculation doesn't show which way it moves a threshold.", "threshold_shift_of_all_cells_V": {"mean": -0.076, "standard_error": 0.07, "cells": 124, "mean_from_the_stack_with_no_layer": 0.179}, "r2SCAN": {"vacuum_step_hafnia_less_silica_eV": -0.79, "slab_gap_eV": 3.447, "highest_filled_state_shares": {"O": 0.94, "Si": 0.0, "Hf": 0.06, "Ge": 0.0, "Zr": 0.0}, "lowest_empty_state_shares": {"O": 0.58, "Si": 0.06, "Hf": 0.01, "Ge": 0.34, "Zr": 0.01}, "threshold_shift_V": -0.575, "largest_force_left_eV_per_angstrom": 0.106, "dopants": {"Ge": {"effective_coordination_number": 3.87, "oxygen_bond_angstrom": 1.746, "share_of_its_oxygens_on_Si": 0.45, "share_of_its_oxygens_on_Hf": 0.27}, "Zr": {"effective_coordination_number": 4.47, "oxygen_bond_angstrom": 2.028, "share_of_its_oxygens_on_Si": 0.3, "share_of_its_oxygens_on_Hf": 0.2}}, "Si_O_Si_bridges": 38, "oxygens_on_one_Si": 20, "O_O_bonds": 0}, "structure_from_the_learned_potentials": {"cell_angstrom": [10.5, 10.5, 29.0], "elements": "O O O O O Si Si O Si Si Si Si O O O O O O Si O O O Si O Si Si O Si Si O O O O O O Si O O O O Si O O O O Si Si Si O O O Si Si Si O O O O O O O Si O O O Si O O Si Si O O Hf O O O Hf Hf O O O O Hf O O Hf O O Hf O Hf O O O Hf O O O O O Hf Hf O O O O O O O Hf O O O O O O O Hf Hf Hf Hf O O O O O Hf O O Hf Hf O O Hf Hf O O Hf Hf O Hf Hf O O O Ge Ge Ge Ge O O O O O O O O Zr O O O O Ge O O O Ge Zr", "tags": "000111011101001011000011101100111010001100010100101011000010011110001111122112112121112111222211122221122222211211121122211122222212112112111221111111111111111111111111", "positions_angstrom": [[0.65, 7.372, 8.533], [7.923, 1.244, 8.762], [8.606, 9.774, 5.749], [5.315, 0.915, 18.153], [2.866, 0.377, 10.862], [7.689, 7.05, 9.892], [7.054, 9.508, 6.191], [6.49, 8.073, 10.305], [8.141, 2.831, 9.118], [4.129, 5.97, 12.314], [3.577, 5.791, 7.124], [4.429, 0.232, 16.938], [9.646, 9.429, 8.056], [1.666, 3.479, 5.197], [9.083, 7.818, 10.05], [0.365, 2.667, 7.295], [10.384, 3.462, 12.576], [1.473, 6.412, 10.945], [6.63, 6.561, 6.927], [2.725, 1.775, 6.818], [2.504, 6.864, 6.524], [7.392, 6.573, 8.371], [0.213, 3.093, 11.025], [0.553, 1.506, 11.025], [6.074, 1.709, 15.223], [6.426, 0.661, 8.499], [5.396, 0.298, 9.686], [6.404, 2.514, 11.386], [10.016, 9.482, 6.488], [9.395, 3.806, 5.424], [9.408, 3.24, 10.039], [7.796, 5.858, 11.032], [4.663, 9.561, 11.894], [0.58, 0.2, 6.305], [4.94, 1.832, 11.616], [1.262, 1.297, 7.308], [8.175, 3.65, 7.737], [7.003, 2.709, 5.498], [6.727, 3.12, 9.914], [3.848, 5.431, 10.824], [0.353, 3.848, 6.148], [1.536, 0.612, 8.737], [5.041, 6.431, 7.215], [5.487, 0.277, 15.713], [3.737, 4.37, 6.378], [1.538, 6.888, 12.527], [5.783, 1.675, 5.807], [3.136, 2.977, 5.813], [6.507, 3.766, 12.373], [4.432, 2.27, 5.08], [4.941, 6.876, 18.423], [7.929, 3.869, 6.15], [2.369, 5.3, 10.105], [1.367, 0.343, 10.294], [6.676, 9.743, 7.764], [6.801, 7.912, 6.022], [5.627, 1.62, 7.441], [6.175, 0.134, 5.365], [5.644, 6.729, 12.444], [0.434, 5.36, 6.765], [0.163, 8.031, 6.072], [10.28, 8.534, 9.257], [0.609, 9.412, 10.334], [4.139, 4.671, 13.188], [3.172, 1.222, 16.632], [0.928, 6.899, 6.978], [2.892, 5.455, 8.555], [7.207, 5.324, 6.04], [4.45, 0.41, 10.99], [3.244, 2.893, 19.293], [1.494, 3.928, 10.355], [3.148, 7.12, 12.791], [10.2, 2.474, 18.522], [1.516, 0.141, 21.907], [10.26, 8.246, 23.917], [6.488, 5.057, 18.055], [6.614, 4.866, 16.108], [3.263, 1.558, 22.391], [8.517, 3.576, 18.25], [10.327, 1.316, 20.247], [6.765, 0.188, 23.862], [2.244, 3.511, 14.875], [10.261, 6.806, 22.394], [8.767, 6.321, 18.349], [6.598, 2.758, 16.386], [8.472, 4.982, 19.797], [5.012, 7.921, 22.104], [1.466, 8.903, 18.287], [1.363, 10.324, 19.771], [4.703, 4.918, 15.823], [5.013, 9.394, 23.492], [8.524, 5.392, 21.908], [3.262, 0.189, 23.864], [8.509, 7.918, 22.106], [6.759, 2.53, 18.599], [3.246, 9.295, 20.059], [10.169, 7.827, 16.302], [6.759, 8.247, 23.92], [5.012, 2.672, 22.1], [6.764, 5.437, 23.863], [5.013, 4.144, 23.491], [1.488, 5.151, 19.84], [7.147, 9.269, 12.94], [10.265, 5.438, 23.867], [3.263, 5.439, 23.865], [3.263, 8.248, 23.918], [8.524, 0.141, 21.908], [1.515, 5.391, 21.908], [10.265, 0.186, 23.865], [6.985, 7.38, 18.357], [10.282, 4.005, 19.93], [8.513, 2.67, 22.105], [3.234, 6.552, 20.28], [8.486, 8.807, 18.24], [1.018, 5.758, 13.564], [1.512, 7.919, 22.107], [7.305, 6.859, 16.297], [10.289, 7.75, 18.498], [3.261, 6.809, 22.393], [6.76, 6.808, 22.394], [1.513, 9.394, 23.493], [8.435, 1.166, 18.365], [6.746, 3.839, 20.195], [3.224, 1.418, 20.043], [5.017, 0.145, 21.907], [10.264, 2.997, 23.915], [8.513, 9.393, 23.493], [6.761, 2.998, 23.916], [1.515, 2.669, 22.103], [1.515, 4.143, 23.492], [4.999, 10.319, 19.846], [3.265, 2.997, 23.917], [6.842, 6.461, 20.238], [5.112, 5.176, 19.744], [6.762, 1.56, 22.392], [10.18, 9.24, 20.021], [8.961, 7.634, 14.046], [8.516, 4.143, 23.492], [3.125, 7.772, 18.635], [1.59, 6.38, 18.248], [8.369, 10.239, 19.724], [10.264, 1.556, 22.391], [5.014, 5.394, 21.906], [3.288, 4.104, 20.388], [7.347, 1.407, 14.309], [3.903, 3.858, 14.695], [7.9, 0.372, 13.032], [6.018, 8.513, 11.904], [7.047, 5.394, 12.529], [7.534, 1.35, 11.628], [0.93, 8.318, 12.865], [6.681, 1.167, 20.261], [10.387, 6.554, 20.271], [0.278, 2.51, 16.238], [6.514, 9.093, 19.647], [4.661, 3.321, 18.597], [4.859, 2.431, 14.453], [0.374, 4.082, 14.445], [7.344, 5.368, 14.189], [1.822, 3.295, 18.595], [0.916, 0.832, 18.054], [4.16, 9.277, 17.539], [8.949, 6.77, 15.536], [9.52, 0.031, 13.401], [1.127, 10.31, 15.339], [9.512, 5.089, 15.577], [1.407, 1.139, 16.378], [10.414, 9.04, 14.362]]}, "structure_after_r2SCAN": {"cell_angstrom": [10.5, 10.5, 29.0], "elements": "O O O O O Si Si O Si Si Si Si O O O O O O Si O O O Si O Si Si O Si Si O O O O O O Si O O O O Si O O O O Si Si Si O O O Si Si Si O O O O O O O Si O O O Si O O Si Si O O Hf O O O Hf Hf O O O O Hf O O Hf O O Hf O Hf O O O Hf O O O O O Hf Hf O O O O O O O Hf O O O O O O O Hf Hf Hf Hf O O O O O Hf O O Hf Hf O O Hf Hf O O Hf Hf O Hf Hf O O O Ge Ge Ge Ge O O O O O O O O Zr O O O O Ge O O O Ge Zr", "tags": "000111011101001011000011101100111010001100010100101011000010011110001111122112112121112111222211122221122222211211121122211122222212112112111221111111111111111111111111", "positions_angstrom": [[0.65, 7.372, 8.533], [7.923, 1.244, 8.762], [8.606, 9.774, 5.749], [5.498, 1.013, 18.172], [2.913, 0.358, 10.856], [7.711, 7.045, 9.887], [7.054, 9.508, 6.191], [6.531, 8.078, 10.322], [8.16, 2.829, 9.126], [4.243, 5.931, 12.294], [3.577, 5.791, 7.124], [4.616, 0.325, 16.961], [9.646, 9.429, 8.056], [1.666, 3.479, 5.197], [9.1, 7.822, 10.054], [0.365, 2.667, 7.295], [10.464, 3.499, 12.582], [1.569, 6.457, 10.958], [6.63, 6.561, 6.927], [2.725, 1.775, 6.818], [2.504, 6.864, 6.524], [7.392, 6.573, 8.371], [0.256, 3.106, 11.031], [0.618, 1.524, 11.034], [6.268, 1.76, 15.237], [6.426, 0.661, 8.499], [5.411, 0.305, 9.692], [6.487, 2.462, 11.421], [10.016, 9.482, 6.488], [9.395, 3.806, 5.424], [9.441, 3.222, 10.041], [7.831, 5.819, 10.982], [4.734, 9.558, 11.918], [0.58, 0.2, 6.305], [5.005, 1.816, 11.656], [1.262, 1.297, 7.308], [8.175, 3.65, 7.737], [7.003, 2.709, 5.498], [6.761, 3.103, 9.948], [3.907, 5.421, 10.804], [0.353, 3.848, 6.148], [1.536, 0.612, 8.737], [5.041, 6.431, 7.215], [5.692, 0.333, 15.753], [3.737, 4.37, 6.378], [1.662, 6.925, 12.541], [5.783, 1.675, 5.807], [3.136, 2.977, 5.813], [6.738, 3.682, 12.43], [4.432, 2.27, 5.08], [5.138, 6.981, 18.44], [7.929, 3.869, 6.15], [2.414, 5.315, 10.115], [1.406, 0.344, 10.301], [6.676, 9.743, 7.764], [6.801, 7.912, 6.022], [5.627, 1.62, 7.441], [6.175, 0.134, 5.365], [5.745, 6.699, 12.432], [0.434, 5.36, 6.765], [0.163, 8.031, 6.072], [10.291, 8.542, 9.26], [0.629, 9.419, 10.332], [4.334, 4.6, 13.119], [3.36, 1.307, 16.623], [0.928, 6.899, 6.978], [2.892, 5.455, 8.555], [7.207, 5.324, 6.04], [4.495, 0.404, 11.018], [3.442, 3.003, 19.318], [1.517, 3.959, 10.356], [3.275, 7.063, 12.831], [10.381, 2.579, 18.535], [1.716, 0.243, 21.926], [10.46, 8.348, 23.936], [6.652, 5.153, 18.043], [6.837, 4.942, 16.12], [3.464, 1.66, 22.409], [8.695, 3.683, 18.259], [10.522, 1.413, 20.258], [6.965, 0.29, 23.88], [2.413, 3.623, 14.859], [10.462, 6.908, 22.412], [8.953, 6.42, 18.37], [6.809, 2.823, 16.377], [8.671, 5.083, 19.821], [5.212, 8.023, 22.122], [1.656, 9.002, 18.321], [1.554, 10.416, 19.801], [4.932, 4.977, 15.754], [5.213, 9.496, 23.511], [8.724, 5.494, 21.926], [3.463, 0.29, 23.882], [8.71, 8.02, 22.124], [6.949, 2.628, 18.616], [3.45, 9.39, 20.085], [10.372, 7.907, 16.32], [6.959, 8.349, 23.938], [5.212, 2.774, 22.119], [6.964, 5.539, 23.881], [5.213, 4.245, 23.509], [1.687, 5.249, 19.857], [7.211, 9.226, 12.997], [10.466, 5.539, 23.886], [3.463, 5.541, 23.884], [3.464, 8.35, 23.936], [8.724, 0.243, 21.926], [1.715, 5.493, 21.927], [10.465, 0.288, 23.884], [7.174, 7.486, 18.373], [10.477, 4.102, 19.936], [8.713, 2.771, 22.124], [3.424, 6.649, 20.292], [8.678, 8.914, 18.254], [1.095, 5.809, 13.561], [1.712, 8.021, 22.125], [7.512, 6.946, 16.301], [10.478, 7.851, 18.525], [3.461, 6.91, 22.411], [6.96, 6.91, 22.412], [1.713, 9.495, 23.511], [8.638, 1.261, 18.377], [6.939, 3.952, 20.2], [3.422, 1.527, 20.061], [5.218, 0.247, 21.926], [10.465, 3.098, 23.933], [8.713, 9.494, 23.511], [6.961, 3.1, 23.935], [1.716, 2.771, 22.122], [1.715, 4.244, 23.511], [5.192, 10.415, 19.876], [3.465, 3.099, 23.935], [7.044, 6.562, 20.244], [5.305, 5.278, 19.761], [6.962, 1.661, 22.41], [10.368, 9.34, 20.041], [9.179, 7.698, 14.056], [8.716, 4.245, 23.51], [3.318, 7.868, 18.655], [1.785, 6.473, 18.265], [8.567, 10.345, 19.744], [10.464, 1.658, 22.409], [5.214, 5.496, 21.925], [3.49, 4.2, 20.424], [7.516, 1.416, 14.299], [4.091, 3.894, 14.686], [7.994, 0.322, 13.037], [6.082, 8.498, 11.935], [7.168, 5.352, 12.521], [7.57, 1.244, 11.61], [1.139, 8.39, 12.874], [6.879, 1.275, 20.273], [10.588, 6.649, 20.284], [0.464, 2.601, 16.263], [6.708, 9.2, 19.663], [4.858, 3.424, 18.615], [5.025, 2.447, 14.482], [0.511, 4.127, 14.453], [7.521, 5.421, 14.165], [2.024, 3.404, 18.618], [1.112, 0.93, 18.074], [4.331, 9.377, 17.56], [9.154, 6.846, 15.556], [9.634, 0.009, 13.34], [1.285, 10.442, 15.318], [9.676, 5.152, 15.61], [1.595, 1.229, 16.4], [10.61, 9.113, 14.37]]}, "run_times": ["melt and quench of 2 cells with the learned potential PET-MAD, 64 runs (168 atoms): 2,061 to 5,232 s each on 4 vCPUs (AMD EPYC, Intel Xeon).", "r²SCAN relaxation, 128 runs (168 atoms): 105 to 713 s each on 16 vCPUs (AMD EPYC, Intel Xeon).", "HSE06 single point, 3 runs (168 atoms): 410 to 518 s each on 16 vCPUs (AMD EPYC)."]}